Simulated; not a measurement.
{"formula": "C16H8F8I4S2", "space_group": "P-1", "property": "effective masses", "method": {"name": "r²SCAN+rVV10 without spin–orbit coupling or phonons, as the bare bands' conductivity masses, averaged over each edge's carriers at 300 K", "program": "The DFT code and BoltzTraP2 26.3.1"}, "notes": ["A carrier's mass is the harmonic mean over directions.", "The distance to the next band is the least at one k-point, among the states within 0.1 eV of the edge.", "Values are capped at 50 mₑ. A heavier mass is only rough, and the interpolation's noise can make it far too light.", "Coordinates of k are in the reciprocal axes of the conventional cell.", "The remaining notes are on the crystal's structure and ground state.", "In a crystal of molecules, the gap in r²SCAN+rVV10 was typically 35 to 45% narrower than by G₀W₀ in our tests."], "caution": "Some of these results are doubtful; see the notes after them.", "structure": {"cell": {"a": 6.364, "b": 8.273, "c": 11.491, "alpha": 65.5, "beta": 91.24, "gamma": 81.39}, "sites": [["C", "2i", 0.0656, 0.2724, 0.0396], ["C", "2i", 0.0874, 0.6763, 0.2008], ["C", "2i", 0.0942, 0.3916, 0.8114], ["C", "2i", 0.1161, 0.7956, 0.9723], ["C", "2i", 0.1699, 0.3644, 0.9334], ["C", "2i", 0.1904, 0.7693, 0.0944], ["C", "2i", 0.2633, 1.0095, 0.4503], ["C", "2i", 0.3348, 0.1834, 0.4348], ["H", "2i", 0.1398, 0.0364, 0.3739], ["H", "2i", 0.1992, 0.2783, 0.439], ["H", "2i", 0.1987, 0.9463, 0.5427], ["H", "2i", 0.4009, 0.2466, 0.3428], ["S", "2i", 0.4719, 0.8445, 0.4371], ["I", "2i", 0.2499, 0.5293, 0.6509], ["I", "2i", 0.2781, 0.9316, 0.8131], ["F", "2i", 0.1433, 0.2529, 0.1549], ["F", "2i", 0.1643, 0.6567, 0.3159], ["F", "2i", 0.3424, 0.4286, 0.9507], ["F", "2i", 0.3607, 0.8363, 0.1117]], "relaxed_in": "r²SCAN+rVV10", "starting_structure": "a measured one from the Crystallography Open Database"}, "values": {"electron_mass_mₑ": 0.92, "electron_masses_by_direction_mₑ": {"at 4° from [11−1]": 0.36, "at 13° from [101]": 2.9, "at 7° from [1−10]": 7.1}, "electron_density_of_states_mass_mₑ": 1.6, "effective_density_of_conduction_states_at_300_K_per_cm3": 5.3e+19, "conduction_bottom_at": "Γ", "distance_to_the_next_conduction_band_eV": 0.11, "hole_mass_mₑ": 3.3, "hole_masses_by_direction_mₑ": {"at 14° from [10−1]": 1.5, "at 2° from b": 4.5, "at 28° from the normal to the bc plane": "over 50"}, "hole_density_of_states_mass_mₑ": 5.7, "effective_density_of_valence_states_at_300_K_per_cm3": 3.4e+20, "valence_top_at": "zone-boundary point k = (0.5, 0.5, 0)", "distance_to_the_next_valence_band_eV": 0.12}, "ground_state": {"method": "r²SCAN+rVV10", "program": "dft", "energy_above_hull_meV_per_atom": 344, "magnetic_order": "none"}, "notes_on_the_results": {"notes": ["Holes, whose edge lies at the zone-boundary point k = (0.5, 0.5, 0): 1.46 mₑ at 14° from [10−1], 4.50 at 2° from b and 69 at 28° from the normal to the bc plane, with a harmonic mean of 3.25. Their density-of-states mass, with all bands and valleys, is 5.71 mₑ. At the edge's own wavevector, the next band lies 0.30 eV lower. Among the states within 0.1 eV of the edge, that vertical distance falls to about 0.12 eV.", "The remaining notes are on the crystal's structure and ground state.", "Its volume ends 5% smaller than in the measured structure from which it began. The calculation leaves out thermal and zero-point expansion."], "on_the_method": {"known_error": "We have no test on crystals of molecules or on bands as narrow as its holes', whose masses depend strongly on the functional, and whose real carriers often hop as small polarons."}}, "run_times": {"this_property": ["r²SCAN+rVV10 single point with band energies, 5 runs (38 atoms, 18 k-points): from 24 s (bands at 61 k-points) to 76 s (bands at 320 k-points) on 16 vCPUs (Intel Xeon), summing to 4.0 min.", "BoltzTraP2, band interpolation and Boltzmann transport (38 atoms, 7 bands, 584 irreducible k-points): 9 s on 4 vCPUs (AMD EPYC).", "Together these used 65 vCPU-minutes."]}}